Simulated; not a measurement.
{"fragment": "SiH3SiH2", "formula": "Si2H5", "covered_by": "Cl*, 10 in the cell, or 8.5 a nm²", "face": "CoSi(100)", "about": "Part of a network of reactions for the thermal atomic layer deposition of CoSi on itself. The slab was cut from the crystal at rev-vdW-DF2's lattice (a = 4.419 Å), and is 7.5 Å thick, with its lowest 50% of atoms held and Co and Si outermost. In rev-vdW-DF2 it had the lowest surface energy, by only 1 to 3%, of 29 endings of 6 low-index faces that aren't polar, each in its smallest cell, at chemical potentials midway between those of the film's equilibria with its two neighbouring solids. In rev-vdW-DF2's tests of this slab with Cl, CO and an adatom, a finer k-mesh than the energies' moved an energy of adsorption by up to 0.008 eV (0.5%), a wider cell (where the site was the same) by 0.005 eV (0.3%), and more held layers by 0.01 eV (0.7%), where the percentages are of those energies' mean size. The clean slab has no moment in rev-vdW-DF2, but r²SCAN+rVV10 has a magnetic state that is 20 meV an atom lower, which isn't used.", "method": "Plane-wave PAW DFT in our DFT code. rev-vdW-DF2 made the structures and vibrations, from starts that learned potentials proposed, and r²SCAN+rVV10, optB88-vdW and RPBE are single points on those structures. optB88-vdW is close kin to rev-vdW-DF2, so their agreement shows little. RPBE has no dispersion, so it binds large fragments too weakly, to the slab and to each other. A star marks what is adsorbed. Energies are electronic, with no zero-point energy unless they say so. PET-MAD ran with D3 dispersion. The slab is Co48Si48, with its lowest 48 atoms held, in a cell of 1.17 nm² by 25 Å, with a dipole correction. Its k-mesh is 2×2 shifted for structures and 3×3 for energies, which are extrapolated from a Gaussian smearing of 0.2 eV. Each energy had a search for lower electronic states. rev-vdW-DF2's also tested for a magnet, and the other methods have spin only where it found one. In a bond or a structure the slab's atoms are marked (s) and the layer's (l), and z is from the slab's highest atom under the layer alone. Atoms count as bonded within 1.22 times the sum of their covalent radii plus 0.1 Å, and hollows of different stacking aren't told apart. Wavenumbers are with the slab held still, so by the reduced mass the stretch of a bond to one of its atoms is too low, by up to about half where that atom is much the lighter. The layer is held still too, so the stretch of a heavy atom's bond to one of its light atoms can be several times too low. The layer's copies are spectators, and whatever the equation names is added to them. Every structure has that same count, which stay whole on the slab but are arranged anew, and its energy is taken against the layer alone, as its own search arranged it, which needn't be the lowest way. What is added can squeeze the spectators into the rest of a small cell, which can cost more than on a wide face at this coverage. Only a metal atom that is added, bare or in a complex, may bond to spectators, and not if one of its ligands is their like. Any other bond to one counts as another species, and so as another step. Whether such a layer would form, or last at a process's temperature, isn't tested here.", "the_layer_alone_in_rev-vdW-DF2": {"copies_by_their_bonds": {"Cl to 1 Co and 1 Si": 8, "Cl to 1 Si": 2}, "it_rebuilds_the_face": "It moves atoms of the slab by up to about 1.1 Å."}, "known_errors": ["Against 9 binding energies of H, O and small molecules on Ru, Rh and Ir, derived from measurements, the mean absolute error was 0.33 eV (29% of the mean size) in rev-vdW-DF2, 0.49 (43%) in r²SCAN+rVV10, 0.33 (29%) in optB88-vdW and 0.29 (25%) in RPBE. In rev-vdW-DF2, all of them were too strong. RPBE's error is mostly that of NH₃ and two alkanes, which it binds too weakly or not at all. In rev-vdW-DF2, 7 differences between them of over 0.2 eV (0.61 on average) were 25% off, and 100% had the right sign. So rev-vdW-DF2 missed our pass mark (0.2 eV and 25%, with differences under 50% off and 85% right in sign). Trends between faces are barely tested. No measured case had a halogen, a precursor or a large ligand, or was on Mo or a compound.", "That check is of clean faces. Among spectators only two values were checked, water's binding among O on Ru and CO's barrier to burning among O on Rh (with 0.44 of a layer, against the measured 0.5), and the mean absolute error was 0.18 eV (20% of the mean size) in rev-vdW-DF2, 0.33 (37%) in r²SCAN+rVV10, 0.18 (21%) in optB88-vdW and 0.27 (30%) in RPBE. These are too few for a pass.", "A lower arrangement may exist. A fragment that is no step's reactant has seldom had such a start.", "Of 161 random states and tops on covered faces, a search twice as long from another seed found one lower by over 0.1 eV for 29 (18%), by 1.12 eV at most, and only a higher one for 25. It found one for 1 of the 2 that had none.", "In 14 random cases with no spin in the narrower cells, VASP's r²SCAN+rVV10 gave the saddles' heights over their two ends within 0.008 eV of this program's on average (1.0% of their mean size), and 0.04 eV at worst."], "search": "The learned potential PET-MAD relaxed 124 starts, and then 64 changes to the lowest. Some were set aside, as it bonded to a spectator (35 starts); a spectator rose out of contact with the slab (30 starts); it broke up (2 starts); one of the slab's atoms left its site (1 start). Another learned potential relaxed the lowest again. DFT relaxed 5 of the proposed structures.", "reaction": "2 SiH4(g) → SiH3SiH2* + 1.5 H2(g)", "its_energy_eV": {"covered": {"rev-vdW-DF2": 0.47, "r²SCAN+rVV10": 0.32, "optB88-vdW": 0.99, "RPBE": 2.31, "range": "1.99 eV, 195% of their mean size (0.67 eV without RPBE)", "signs": "agree"}, "clean": {"rev-vdW-DF2": -2.43, "r²SCAN+rVV10": -2.8, "optB88-vdW": -2.12, "RPBE": -1.5}}, "rise_from_the_clean_face_eV": {"rev-vdW-DF2": 2.9, "r²SCAN+rVV10": 3.12, "optB88-vdW": 3.11, "RPBE": 3.82, "range": "0.92 eV, 28% of their mean size (0.22 eV without RPBE)", "signs": "agree"}, "in_rev-vdW-DF2": {"bonded": "Si to 2 Co and 3 Si; H to 1 Co (×2); Si to 1 Co and 1 Si", "bonded_on_the_clean_face": "Si to 2 Co and 3 Si; H to 1 Co (×2); Si to 1 Co and 1 Si", "bonds_to_the_slab_Å": {"Si1–Co(s)": [2.34, 2.43], "Si1–Si(s)": [2.69, 2.77, 2.89], "H2–Co(s)": [1.58], "Si4–Co(s)": [2.38], "Si4–Si(s)": [2.92], "H5–Co(s)": [1.55]}, "own_bonds_Å": {"Si1–H2": 1.66, "Si1–H3": 1.49, "Si1–Si4": 2.42, "Si4–H5": 1.72, "Si4–H6": 1.49, "Si4–H7": 1.49}, "bader_charge_e": 0.3, "bader_charges_e": {"Si1": 1.22, "H2": -0.45, "H3": -0.58, "Si4": 1.75, "H5": -0.41, "H6": -0.62, "H7": -0.62}, "work_function_eV": {"the_layer_alone": 5.66, "with_it": 5.67}, "wavenumbers_cm-1": "150 187 210 245 268 381 447 498 573 578 634 669 738 968 1089 1218 1630 1716 2152 2160 2160", "to_the_nearest_spectators_Å": ["H2–Cl(l) 2.40", "H3–Cl(l) 2.66", "H5–Cl(l) 2.94"], "structure_Å": "Si1 0.00 0.00 0.63; H2 -1.66 0.09 0.65; H3 0.37 -1.00 1.67; Si4 0.80 2.16 1.38; H5 1.49 3.51 0.58; H6 1.98 1.91 2.25; H7 -0.16 2.91 2.23; Co(s) 0.63 -0.76 -1.58; Si(s) -0.42 1.49 -1.66; Si(s) -0.94 -2.42 -0.64; Si(s) 2.16 0.76 -0.79; Co(s) -1.76 -0.19 -0.90; Co(s) 1.19 2.94 -0.83; Cl(l) -3.79 0.53 1.66; Cl(l) 1.63 -3.31 1.30; Cl(l) 1.68 6.33 1.39"}, "notes_on_the_results": {"doubts": ["SiH3SiH2*, with the layer, moves an atom of the slab by about 1.12 Å, so it doesn't simply lie on the face as that was cut."]}, "run_times": ["a search for a fragment's layers with the learned potential PET-MAD (114 atoms): 3,923 s on 16 vCPUs (AMD EPYC).", "anneals by molecular dynamics, and relaxations with a learned potential, and not DFT (106 atoms): 85 s on one shared H100.", "relaxations with a learned potential, and not DFT, 2 runs (106 to 113 atoms): 1 to 2 s each on one shared H100.", "rev-vdW-DF2 relaxation of a slab in our DFT code, 10 runs (106 to 113 atoms): 96 to 283 s each on 16 vCPUs (AMD EPYC, Intel Xeon).", "rev-vdW-DF2 single point on a slab in our DFT code, with a search for lower electronic states, 4 runs (106 to 113 atoms): 36 to 987 s each on 16 vCPUs (AMD EPYC, Intel Xeon).", "a search for a fragment's poses with the learned potential PET-MAD (103 atoms): 311 s on 16 vCPUs (AMD EPYC).", "a search for a fragment's poses among spectators with the learned potential PET-MAD (113 atoms): 813 s on 16 vCPUs (AMD EPYC).", "r²SCAN+rVV10 single point on a slab in our DFT code, with a search for lower electronic states, 2 runs (106 to 113 atoms): 188 to 332 s each on 16 vCPUs (AMD EPYC, Intel Xeon).", "optB88-vdW single point on a slab in our DFT code, with a search for lower electronic states, 2 runs (106 to 113 atoms): 56 to 59 s each on 16 vCPUs (AMD EPYC).", "RPBE single point on a slab in our DFT code, with a search for lower electronic states, 2 runs (106 to 113 atoms): 47 to 183 s each on 16 vCPUs (AMD EPYC, Intel Xeon).", "rev-vdW-DF2 force constants of an adsorbate by finite differences in our DFT code, 2 runs (113 atoms): 298 to 506 s each on 16 vCPUs (AMD EPYC)."]}